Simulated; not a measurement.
{"formula": "Zr2Pd3Au", "space_group": "P4mm", "property": "optical response and colour of a metal", "method": {"name": "r²SCAN", "program": "dft", "known_error": "In our tests on 21 metals, its reflectance near 633 nm missed the measured one by 4 percentage points in the median, but by 19 to 28 in copper, TiN and AuAl₂, and in an earlier test by 38 in VN."}, "notes": ["The spectrum is that of independent particles, without local fields or spin–orbit coupling. The free electrons' damping isn't calculated, but taken as 0.1 eV. The transitions between bands are smeared by 0.1 eV, and their lifetimes, which would smooth peaks and dips, are left out.", "A reflectance is a flat surface's at normal incidence, and the colour is that of its mirror reflection in daylight. They and ε are means over polarisations. The film is free-standing and has that mean ε, and the sunlight is AM1.5G. The sphere is far smaller than the wavelength, and a value for a range is a mean over photon energy. The dip is the lowest clear local minimum from 390 to 750 nm, and its place is only rough.", "The lowest plasmon is taken as the first energy at which ε₁ rises through zero with an ε₂ under 2, or under 5 if that zero is sharp. The strongest peak of energy loss can lie far higher. Over 8 eV ε₁ often grazes zero, so the plasmon can be many eV wide, and another zero could have counted. Its energy hasn't been tested against measurement."], "values": {"unscreened_plasma_energy_of_free_electrons_eV": 4.02, "least_unscreened_plasma_energy_over_polarisations_eV": 3.46, "polarisation_of_plasmon_and_onset": "across c", "lowest_plasmon_eV": 11.29, "interband_onset_eV": null, "reflectance_percent": {"450 nm": 44, "550 nm": 42, "633 nm": 36, "650 nm": 35}, "permittivity_at_633_nm": {"ε1": 11, "ε2": 8.1}, "dip_in_reflectance": {"wavelength_nm": 670, "reflectance_percent": 35}, "interband_ε2": {"0.5 eV": 44, "0.75 eV": 21, "1 eV": 19, "1.25 eV": 14, "1.5 eV": 11, "2 eV": 8.2, "3 eV": 15, "5 eV": 12}, "colour_CIELAB": {"L*": 71, "a*": -5, "b*": -3, "C*": 6}, "sunlight_absorbed_by_an_opaque_piece_percent": 52, "daylight_through_a_10_nm_film_percent": 31, "width_of_hyperbolic_range_eV": 0.0, "absorption_of_a_small_sphere_in_water_um2_per_um3": {"400 to 700 nm": 9.3, "700 to 1350 nm": 8.3}, "mean_interband_ε2_from_800_to_2500_nm": 19}, "structure": {"cell": {"a": 3.486, "c": 8.663}, "sites": [["Zr", "1a", 0, 0, 0], ["Zr", "1b", 0.5, 0.5, 0.4883], ["Pd", "1a", 0, 0, 0.3294], ["Pd", "1a", 0, 0, 0.6542], ["Pd", "1b", 0.5, 0.5, 0.1546], ["Au", "1b", 0.5, 0.5, 0.8262]], "relaxed_in": "r²SCAN", "starting_structure": "a calculated one from the Open Quantum Materials Database"}, "ground_state": {"method": "r²SCAN", "program": "dft", "energy_above_hull_meV_per_atom": 0, "magnetic_order": "none"}, "notes_on_the_results": {"notes": ["The free electrons' plasma energy is 4.02 eV (4.3 across c and 3.5 along c). The plasmon is given for light polarised across c, where the crystal conducts best. That polarisation's ε₁ first rises through zero at 1.62 eV, but with an ε₂ of 11 that is too damped to count as a plasmon. The lowest zero that is sharp, or has little loss, is the plasmon at 11.29 eV.", "Up to 8 eV, the mean ε₂ of the transitions between bands has a local peak of 19 at 3.4 eV. For light polarised across c, the ε₂ of the transitions between bands is already over 1 at 0.3 eV, the lowest energy that is looked at, so no onset is given. A clear window, in which it stays under 1 just above the plasmon, is looked for only where the plasmon lies under 5 eV.", "At 633 nm, depending on the polarisation, it reflects 34% across c and 40% along c, a contrast of 6 points.", "Between 0.5 and 5 eV, a small sphere of it in water absorbs with its most prominent peak at 1.64 eV, where its cross-section for each volume is 12 μm² per μm³ and ε is 0.43 + 10i for the polarisation that absorbs most. By 5 eV that cross-section has risen further, to 42. The sphere's plasmon needs ε₁ near −3.5 and a small ε₂.", "From 1.10 eV to 1.62 eV, ε₁ is negative for one polarisation and positive for another, and that is the widest of several such stretches. But to count as hyperbolic it has to be larger in size than ε₂ in both, and no such range is 0.05 eV wide. Within that stretch it comes nearest at 1.16 eV, where ε is −4.4 + 18i across c and 2.4 + 8.3i along c."]}, "run_times": {"this_property": ["r²SCAN single point with independent-particle optics (6 atoms, 588 k-points, 147-point k-mesh for the optics, 107 bands, k·p interpolation between the k-points): 33 s on 4 vCPUs (AMD EPYC)."]}}